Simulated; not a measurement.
{"formula": "Ge", "space_group": "Fd-3m", "property": "doping limits", "method": {"name": "r²SCAN supercells of the charged native defects, at one k-point, corrected for their size, and set against HSE06's band edges, with the energies of some that come near setting a limit from a larger supercell of 128 atoms", "program": "VASP 6.6.1, with our DFT code for the band edges and the permittivity, and pydefect 0.10.1 for the correction", "known_error": "Where two crystals' limits differed by 0.75 eV or more, the one with the lower value had reached the higher measured carrier density in 26 of 26 p-type pairs, mostly against three oxides, and 36 of 47 n-type ones, and in wide gaps the limits can be too hopeful by 0.7 eV or more."}, "notes": ["A limit is the Fermi level at which the first of these native defects costs nothing, and says nothing of whether a dopant dissolves or is shallow."], "caution": "The crystal's structure or ground state is in some doubt; see the notes after the results.", "structure": {"origin_choice": 2, "cell": {"a": 5.673}, "sites": [["Ge", "8a", 0.125, 0.125, 0.125]], "relaxed_in": "r²SCAN", "starting_structure": "a measured one from the Crystallography Open Database"}, "values": {"host_band_gap_eV": 0.77, "p_type_limit_above_valence_band_eV": -1.67, "n_type_limit_below_conduction_band_eV": -0.43, "growth_for_these_limits": "that of the element itself"}, "ground_state": {"method": "r²SCAN", "program": "our DFT code", "energy_above_hull_meV_per_atom": 0, "magnetic_order": "none"}, "notes_on_the_results": {"notes": ["The limits are from vacancies of Ge; interstitial Ge. Net charges are in brackets, with any spin. The elements' usual charges are no guide here, so each is taken with its electrons paired at growing charges of both signs, up to one that is too great for it, and beyond 4 only as far as its ions' full charges lead. Unpaired electrons are tried where one of those states has a level for them. A listed state needn't be the defect's stable one anywhere in the gap, and at a high charge may include carriers that the host traps beside it. A defect that rebuilds its bonds in a way that wasn't calculated may cost less, which would make a limit too hopeful. The supercell has 54 atoms, and its images lie 12.0 Å apart. There, at one mean-value k-point, away from Γ, VASP relaxed 30 defect structures with PBEsol, and then, with r²SCAN, each defect's best at each charge that it held. A relaxation stops, often at its first step in the second functional, once it is predicted to gain under 4 meV more in the first or 8 meV in the second, and that gain is counted. One that runs out of steps may have up to 50 meV left. The size correction (after Kumagai and Oba) uses a static permittivity of 17.5. Across a direct gap of only 0.37 eV that permittivity may be too large, and so the correction too small.", "Aligned by the mean electrostatic potential, HSE06's valence-band top lies 0.12 eV below r²SCAN's, and its conduction-band bottom 0.24 eV above r²SCAN's, whose gap is 0.41 eV with the supercell's settings.", "With r²SCAN, VASP also relaxed the defects that come within 0.2 eV of setting a limit in a larger supercell, of 128 atoms whose images lie 16.0 Å apart, and corrected them likewise. That changed their energies by 0.00 eV for interstitial Ge (2+), +0.08 eV for the Ge vacancy (4−) and +0.20 eV for the Ge vacancy (3−, spin 1/2). The results include those changes, while the structures and the other defects' energies are the first cell's. The first cell alone gave a p-type limit of −1.67 eV and an n-type limit of −0.41 eV. In our tests, doubling the cell once more moved such defects' pinning levels by 0.03 eV on average, either way, and by 0.16 at most.", "p-type limit: −1.67 eV, counted from the valence-band top into the gap, and so inside the band. Only with the Fermi level there would interstitial Ge (2+) cost nothing. This is with a chemical potential, counted from the element at 0 K, of 0.00 eV for Ge.", "In that growth, with the Fermi level at the valence-band top, the formation energies, in the order in which the donors would pin it, are 3.34 eV for interstitial Ge (2+) and 3.80 eV for interstitial Ge (+, spin 1/2). Interstitial Ge (2+) has 10 Ge at 2.57 to 2.92 Å.", "n-type limit: −0.43 eV, counted from the conduction-band bottom into the gap, and so inside the band. Only with the Fermi level there would the Ge vacancy (4−) cost nothing. This is in the same growth.", "In that growth, with the Fermi level at the conduction-band bottom, the formation energies, in the order in which the acceptors would pin it, are 1.73 eV for the Ge vacancy (4−), 1.61 eV for the Ge vacancy (3−, spin 1/2), 1.65 eV for the Ge vacancy (2−), 4.48 eV for interstitial Ge (2−) and 3.97 eV for interstitial Ge (−, spin 1/2). Where a defect costs more at a greater charge, by these energies it never takes that charge with the Fermi level in the gap. Around the Ge vacancy (4−), its 4 nearest Ge (at first 2.46 Å away) move by 0.4 to 0.8 Å inwards.", "The Ge vacancy (2+), the Ge vacancy (+), interstitial Ge (4+) and interstitial Ge (3+) are left out, since each doesn't hold that charge here, and takes electrons from the valence band or from distant atoms. Interstitial Ge (4−) is left out, since it doesn't hold that charge here, and gives electrons to the conduction band or to distant atoms. Whether a defect holds a charge was tested only in PBEsol or r²SCAN, so a state that is left out might be held with the Fermi level between r²SCAN's band edge and HSE06's. Both limits lie beyond r²SCAN's own band edges, so such a state could pin the Fermi level sooner. A hole or an electron in a wide orbital that is made of a band's own states is taken to move with that band's edge from r²SCAN to HSE06. The formation energies above include that change, which is 0.24 eV for the Ge vacancy (2−). Far inside a band, a charge state that wasn't calculated can form first. So may one that the defect doesn't hold at the band's edge. Such a limit can therefore be too hopeful, by up to about 1 eV.", "The remaining notes are on the crystal's structure and ground state.", "In r²SCAN, a gap as narrow as this crystal's is often half the real one, or less."]}, "run_times": {"this_property": ["Our DFT code, r²SCAN single point (2 atoms, 6×6×6 k-mesh): 4 s on 4 vCPUs (Intel Xeon).", "Our DFT code, HSE06 single point with band energies (2 atoms, 7×7×7 k-mesh, bands at 3 k-points): 10 s on 16 vCPUs (AMD EPYC).", "Our DFT code, r²SCAN single point with band energies (2 atoms, 7×7×7 k-mesh, bands at 4 k-points): 5 s on 4 vCPUs (Intel Xeon).", "Our DFT code, r²SCAN DFPT Γ-point phonons, permittivity and Born charges with their ground state (2 atoms, 9×9×9 k-mesh, 9×9×9 k-mesh for the density and further k-points of its own for the field's response): 20 s on 4 vCPUs (Intel Xeon).", "pydefect, finite-size charge corrections, 40 runs: 2 to 3 s each on 4 vCPUs (AMD EPYC), summing to 87 s.", "Its runs, timed or not, include those on the perfect crystal, and any on an element, but not those behind its hull of competing phases."]}}